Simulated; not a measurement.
{"series": "Films of ScNi4Cd (space group F-43m) with diffuse faces", "what_changes": "the face and the current's direction", "about": "These values are gathered from the members' own records, and the series may have further members that aren't given here. A pair of members is compared in the methods that have both. The methods disagree on it if two put it in opposite orders, each by more than any stated margin, and it's otherwise too close to tell if one is within that margin. Signs are counted likewise. A percentage is null where the mean size is within the margin. Agreement between methods doesn't show that they're right.", "quantities": [{"quantity": "the resistivity at 10 nm and 295 K, in µΩ cm", "methods_and_checks": ["Plane-wave PAW DFT, on perfect crystals, each at its functional's own 0 K lattice. Each film or square line is a flawless single crystal at 295 K, with the bulk's bands, and with walls that are assumed to scatter every electron diffusely. Grain boundaries, liners, surface states and confinement are left out, so the narrowest widths only show that model's limit. It's solved in the relaxation-time approximation, in which each state takes the transport time of the nearest patch of the Fermi surface in the bulk's full Boltzmann solution for scattering by phonons. A mean is over 192 evenly spread orientations, as for long grains in series. This model passed its lab check on elemental metals' films. With diffuse faces the main method differed from 16 measured rises in resistivity of thin single-crystal films, of 6 elemental metals and nearly all from one laboratory, by 39% on average (12 too low), where our limit for passing is 50%, and gave about half of the one magnet's. It differed from 12 less certain values by a factor of 1.5 on average. An earlier study of this model missed a stricter limit on more films. Lines are unchecked. No compound has a firm check. The indices count a conventional cell whose a, b and c are 6.81, 6.81 and 6.81 Å. It came out as an ordered magnet in r²SCAN, and is taken as fully ordered there. Its ordering temperature wasn't calculated. Our search can't find a magnetic order that needs a wider cell, or that is lower only once its own lattice has relaxed. In r²SCAN the program warned that its electrons respond so strongly that its phonons and their couplings may hold only for tiny displacements. A magnet's two spins are assumed to conduct apart, with no mixing and no scattering by magnons, so its resistivity can be far too low and its paths far too long."], "members": [{"member": "(001), with the current along [110]"}, {"member": "(001), with the current at right angles to [110]"}, {"member": "(110), with the current along [1-10]"}, {"member": "(110), with the current at right angles to [1-10]"}, {"member": "(111), with the current along [10-1]"}, {"member": "(111), with the current at right angles to [10-1]"}]}]}